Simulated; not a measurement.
{"formula": "LaV3O9", "space_group": "P2_1/m", "property": "surface energy and band edges", "of": {"face": "(1 1 1)", "termination": "half a plane of O, with half a plane of O at 0.46 Å, half a plane of O at 1.01 Å and O at 1.11 Å beneath it as cut"}, "method": {"name": "r²SCAN on a slab, with HSE06 for the band edges that are marked so", "program": "dft", "known_error": "In our tests on ten faces, ionisation energies were on average 0.4 eV off in HSE06 and 0.8 in r²SCAN, and up to 1.1 and 1.7 too low (MgO), and seven faces' affinities 0.3 and 0.4 eV off on average, and up to 0.9 and 1.2; the surface energy is untested."}, "notes": ["The band edges are the crystal's own, and leave out the face's states in the gap.", "The cut isn't flat, but goes round some atoms.", "The cut breaks 10.1 La–O (2.49 to 2.98 Å) and 2.0 V–O (1.98 Å) bonds per nm², for the two new faces together.", "The slab is bare and stoichiometric. A learned potential (PET-OMat) chose its cut and starting positions, from which r²SCAN relaxed it, with its middle held. A reconstruction may have been missed.", "The remaining notes are on the crystal's structure and ground state.", "In our tests on thirteen oxides of pentavalent V, the gap in r²SCAN was from 13% narrower than the measured one to 30% wider, and more often wider."], "values": {"surface_energy_J_per_m2": 0.45, "ionisation_energy_eV": 8.31, "electron_affinity_eV": 5.39, "ionisation_energy_hse06_eV": 9.1, "electron_affinity_hse06_eV": 4.9, "gap_at_face_eV": 2.56, "filled_surface_states_above_valence_top_eV": 0.37, "tensile_surface_stress_averaged_over_directions_N_per_m": 1.3, "outer_atoms_move_out_from_slab_middle_A": {"O": 0.07}}, "structure": {"cell": {"a": 4.973, "b": 9.49, "c": 7.44, "beta": 100.25}, "sites": [["La", "2e", 0.0787, 0.25, 0.0011], ["V", "2e", 0.7359, 0.25, 0.3488], ["V", "4f", 0.4439, 0.5725, 0.3011], ["O", "2e", 0.0656, 0.25, 0.3534], ["O", "2e", 0.6143, 0.25, 0.125], ["O", "2e", 0.7168, 0.25, 0.723], ["O", "4f", 0.2225, 0.009, 0.1443], ["O", "4f", 0.2821, 0.1097, 0.7816], ["O", "4f", 0.3881, 0.5925, 0.5598]], "relaxed_in": "r²SCAN", "starting_structure": "a calculated one from the Materials Project", "slab": {"atoms": 130, "thickness_A": 17.5, "surface_cell": {"a": 9.66, "b": 10.71, "gamma": 72.4}}}, "ground_state": {"method": "r²SCAN", "program": "dft", "energy_above_hull_meV_per_atom": 14, "magnetic_order": "none"}, "run_times": {"this_property": ["The learned potential PET-OMat, first guess at the structure, which DFT may not use (26 atoms): 16 s on 4 vCPUs (AMD EPYC).", "The learned potential PET-OMat, screening and relaxations of candidate slabs, 4 runs: from 2.1 min (at most 128 atoms, 1 face) to 16 min (at most 128 atoms, 13 faces) on 16 vCPUs, summing to 26 min.", "r²SCAN relaxation in a fixed cell, 6 runs (cell with vacuum): from 2.3 min (52 atoms, 12 k-points, 7 steps) to 29 min (130 atoms, 4 k-points, 9 steps) on 16 vCPUs (AMD EPYC), summing to 50 min.", "r²SCAN single point, 9 runs (cell with vacuum): from 19 s (52 atoms, 6 k-points) to 3.3 min (130 atoms, 6 k-points) on 16 vCPUs, summing to 8.6 min.", "r²SCAN single point, 3 runs (26 atoms): from 25 s (45 k-points) to 31 s (60 k-points) on 4 vCPUs (AMD EPYC), summing to 83 s.", "r²SCAN single point with band energies, 3 runs (cell with vacuum): from 1.7 min (78 atoms, 15 k-points, bands at 18 k-points) to 8.2 min (130 atoms, 6 k-points, bands at 14 k-points) on 16 vCPUs (AMD EPYC), summing to 13 min.", "r²SCAN single point with band energies (26 atoms, 24 k-points, bands at 1 k-point): 13 s on 4 vCPUs (AMD EPYC).", "HSE06 single point with band energies (26 atoms, 24 k-points, bands at 2 k-points): 2.3 min on 16 vCPUs (Intel Xeon).", "HSE06 single point, 2 runs (52 atoms, 6 k-points, cell with vacuum): 14 to 28 min each on 16 vCPUs (AMD EPYC).", "HSE06 single point (78 atoms, 4 k-points, cell with vacuum): 56 min on 32 vCPUs (AMD EPYC).", "Together these used 68 vCPU-hours.", "These runs were for 3 cuts of its faces together."]}}